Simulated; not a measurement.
{"what": "The passage of one W atom through graphene with a Stone–Wales defect.", "series": ["Metals through graphene with a Stone–Wales defect (the metal changes)", "W through openings in graphene (the opening changes)", "W through sheets with a Stone–Wales defect (the sheet changes)"], "method": "Plane-wave PAW DFT in our DFT code, with a smooth cutoff about 390 eV, Gaussian smearing of 0.05 eV, a dipole correction and a search for lower electronic states at each minimum and top. Structures, and every value that names no other method, are from r²SCAN+rVV10 on a shifted 2×2 k-mesh, at its own lattice constant. The values of HSE06+rVV10, rev-vdW-DF2, RPBE are single points at those structures, and not their own minima or saddles. HSE06's rVV10 has our DFT code's own fitted damping. RPBE has no dispersion. Each value under energies includes the change that r²SCAN+rVV10 gave on a shifted 4×4 k-mesh. The periodic cell is neutral, with one guest, and the sheet free-standing, with no substrate, metal film or field. Energies are static, with no zero-point or thermal terms, and with collinear spin and no spin–orbit coupling.", "search": "The learned potential PET-MAD-S 1.6 proposed the structures: it dropped the atom on up to ten spots of each face (or of one, where they're alike) and put it at 16 random places in the sheet, all within 2.5 Å of the defect's middle, and relaxed 8 ways through, of which 2 had their minima relaxed in DFT. The minima and tops given here were then relaxed in r²SCAN+rVV10, with every atom free and the cell fixed, the tops by a climbing elastic band. The atom was also dropped into the widest channel in r²SCAN+rVV10 itself. The path is the lowest over all those hops, which may be joined through copies by symmetry. Hops that looked far lower than the highest weren't climbed. No path was tried on which the atom stays behind in place of one of the sheet's, so a lower route may exist.", "lab_check": "The barriers are unchecked, as we found no measured one for a metal's passage through a known opening. Against related measurements, mostly on supported sheets or bulk crystals, r²SCAN+rVV10 missed two of our marks. Taking a top under the free atom's energy plus 0.3 eV as passable, it gave 4 of 5 reported outcomes (3 of them inferred with DFT's help), but not the only one that was blocked, Au at bilayer silica. For K on graphene it gave a binding 46% (0.46 eV) stronger, and a height just over 7% lower, than those on graphite, against marks of 25% and 7%. It met our marks on 6 bond lengths in graphene's holes (1.2% off on average; 4 are EXAFS fits of N-doped carbon powders) and on adatoms' sites and magnetism (5 of 6 right, but not Co's site).", "known_errors": "The search can miss a lower path or minimum. A second one, with other random starts and twice the effort, moved 5 of 58 random cases' barriers by over 0.1 eV: one down by 0.4 eV (53%), and four up by 8 to 14%. Another learned potential led DFT to a barrier over 0.1 eV lower in 2 of 27 (by 4 to 5%), and to such a deeper minimum in 1 of 28 (by 7% of its binding). Cells about twice as large moved 10 barriers by 0.05 eV on average (1.5% of their mean, but 45% of the smallest), and their binding energies by up to 7%, though the cases that depend most on the k-mesh weren't among them. In 4 cases VASP, on the same structures, differed by up to 0.02 eV in the barrier (at most 8%) and up to 0.13 eV in the binding energy (29% of that one).", "definitions": "A minimum counts if the guest has pulled none of the sheet's atoms from its place and lies within 3.3 Å of the defect's axis, or else only where no other was found. A landing is the lowest such one that an atom dropped from that side relaxed into, which can lie within the sheet, or at which the proposed paths stopped at over 0.5 Å from the middle on that side, if the way from there has the same top. A barrier is the path's top over that landing, so it leaves out the energy to get away again afterwards. The binding energy is the free atom's and the empty sheet's, less that of the deepest minimum that counts, which needn't lie on the path. A height is over the sheet's middle plane, as that lies about the atom. The solid metal is bcc W.", "empty_sheet": {"cell": "C72", "unstrained_lattice_constant_A": 2.455, "faces_are_alike": true, "widest_straight_channel_radius_to_the_nuclei_A": 1.5, "buckling_A": 1.22, "cell_moment_muB": {"r²SCAN+rVV10": 0.0, "HSE06+rVV10": 0.0, "rev-vdW-DF2": 0.0, "RPBE": 0.0}, "work_function_of_the_upper_face_eV": 4.31, "about": "This is the lowest form that was found from starts near the plain cut. One whose atoms have hopped to other sites could be lower.", "largest_move_as_the_opening_relaxed_A": 0.65}, "free_atom_moment_muB": {"r²SCAN+rVV10": 6.0, "HSE06+rVV10": 6.0, "rev-vdW-DF2": 6.0, "RPBE": 6.0}, "outcome": "In its deepest minimum the guest has opened a bond of the sheet, and pushed one C 1.9 Å from its site. That minimum still counts, as each atom keeps at least half of its bonds.", "energies": {"barrier_from_above_eV": {"r²SCAN+rVV10": 3.03, "HSE06+rVV10": 3.12, "rev-vdW-DF2": 3.03, "RPBE": 3.06}, "binding_energy_eV": {"r²SCAN+rVV10": 3.2, "HSE06+rVV10": 2.91, "rev-vdW-DF2": 3.66, "RPBE": 2.64}, "top_over_the_free_atom_eV": {"r²SCAN+rVV10": -0.17, "HSE06+rVV10": 0.21, "rev-vdW-DF2": -0.63, "RPBE": 0.42}, "deepest_minimum_over_the_solid_metal_eV": {"r²SCAN+rVV10": 5.16}, "top_over_the_solid_metal_eV": {"r²SCAN+rVV10": 8.19}, "deepest_minimum_over_an_adatom_on_the_perfect_sheet_eV": {"r²SCAN+rVV10": -2.61, "HSE06+rVV10": -2.36, "rev-vdW-DF2": -2.98, "RPBE": -2.59}, "top_over_an_adatom_on_the_perfect_sheet_eV": {"r²SCAN+rVV10": 0.42, "HSE06+rVV10": 0.76, "rev-vdW-DF2": 0.05, "RPBE": 0.47}}, "agreement": {"barrier_from_above": "The 4 functionals span 0.09 eV (3% of r²SCAN+rVV10's value), and agree on the sign.", "binding_energy": "The 4 functionals span 1.02 eV (32% of r²SCAN+rVV10's value), and agree on the sign.", "top_over_the_free_atom": "The 4 functionals span 1.05 eV (618% of r²SCAN+rVV10's value), and differ in sign."}, "rates": {"about": "log₁₀ of the passages a second of an atom at the upper landing, by Arrhenius's law with an assumed, and not calculated, attempt frequency of 10¹³ per second. It leaves out getting away on the far side, and the atom's leaving by easier ways.", "at_100_C": {"r²SCAN+rVV10": -27.9, "HSE06+rVV10": -29.1, "rev-vdW-DF2": -27.9, "RPBE": -28.3, "spread_in_decades": 1.2}, "at_400_C": {"r²SCAN+rVV10": -9.7, "HSE06+rVV10": -10.4, "rev-vdW-DF2": -9.7, "RPBE": -9.9, "spread_in_decades": 0.7}}, "landing_from_above": {"height_A": 1.3, "nearest_neighbours_A": {"C": [1.96, 1.96, 1.99, 2.01]}, "guest_hirshfeld_moment_muB": 1.26, "guest_bader_charge_e": 1.38, "sheet_bonds_opened": ["C–C from 1.47 to 2.55 Å", "C–C from 1.47 to 2.63 Å"], "largest_move_of_a_sheet_atom_A": 1.95, "cell_moment_muB": {"r²SCAN+rVV10": 2.0, "HSE06+rVV10": 2.0, "rev-vdW-DF2": 0.03, "RPBE": 0.02}, "work_function_of_the_upper_face_eV": 4.17}, "top_of_the_path": {"height_A": 0.12, "nearest_neighbours_A": {"C": [1.94, 1.97, 2.01, 2.05, 2.12, 2.27, 2.49, 2.55]}, "guest_hirshfeld_moment_muB": 0.87, "guest_bader_charge_e": 1.71, "sheet_bonds_opened": ["C–C from 1.47 to 3.13 Å", "C–C from 1.47 to 3.42 Å"], "largest_move_of_a_sheet_atom_A": 2.56, "cell_moment_muB": {"r²SCAN+rVV10": 2.0, "HSE06+rVV10": 2.0, "rev-vdW-DF2": 1.99, "RPBE": 2.0}, "work_function_of_the_upper_face_eV": 4.32, "energy_of_bending_the_sheet_alone_eV": 9.05}, "path": {"about": "From above to below, in r²SCAN+rVV10, without the finer mesh. Energies count from the landing from above, and the images' include the smearing's entropy.", "steps": [{"minimum_eV": 0.0, "height_A": 1.3, "nearest_neighbours_A": {"C": [1.96, 1.96, 1.99, 2.01]}}, {"hop": "a copy of another by symmetry", "top_eV": 2.79, "images_height_A": [1.3, 1.24, 0.85, 0.47, 0.14, 0.16], "images_eV": [0.04, 0.2, 2.79, 1.29, 0.44, 0.22], "images_cell_moment_muB": [0.0, 0.0, 0.0, 0.0, 0.0, 0.0]}, {"minimum_eV": 0.22, "height_A": 0.16, "nearest_neighbours_A": {"C": [1.98, 2.0, 2.05, 2.11, 2.12, 2.25, 2.47, 2.5]}}, {"hop": "a copy of another by symmetry", "top_eV": 3.03, "images_height_A": [0.16, 0.12, -1.07, -0.71, -1.03], "images_eV": [0.22, 3.05, 2.24, 1.44, 2.21], "images_cell_moment_muB": [0.0, 0.0, 0.0, 0.0, 0.0], "its_dips_relaxed": [{"minimum_eV": 0.22, "height_A": 0.16, "nearest_neighbours_A": {"C": [1.98, 2.0, 2.05, 2.11, 2.12, 2.25, 2.47, 2.5]}}]}, {"minimum_eV": 2.21, "height_A": -1.03, "nearest_neighbours_A": {"C": [2.05, 2.05, 2.12, 2.13, 2.25, 2.25]}}, {"hop": "a copy of another by symmetry", "top_eV": 3.02, "images_height_A": [-1.03, -1.09, -1.23, -1.38, -1.47], "images_eV": [2.21, 2.33, 3.02, 1.74, 1.47], "images_cell_moment_muB": [0.0, 0.0, 2.0, 2.0, 2.0]}, {"minimum_eV": 1.47, "height_A": -1.47, "nearest_neighbours_A": {"C": [2.06, 2.06, 2.22, 2.22, 2.28, 2.29]}}, {"hop": "a copy of another by symmetry", "top_eV": 2.44, "images_height_A": [-1.47, -1.82, -1.94, -2.16, -2.27, -1.63, -1.27, -1.3], "images_eV": [1.47, 1.8, 1.83, 1.62, 2.44, 2.16, 0.19, 0.0], "images_cell_moment_muB": [2.0, 4.0, 4.0, 4.0, 4.0, 2.0, 0.0, 0.0], "its_dips_relaxed": [{"minimum_eV": 1.48, "height_A": -1.68, "nearest_neighbours_A": {"C": [2.07, 2.15, 2.19, 2.19, 2.4, 2.4]}}]}, {"minimum_eV": 0.0, "height_A": -1.3, "nearest_neighbours_A": {"C": [1.96, 1.96, 1.99, 2.01]}}], "crosses_this_far_from_the_axis_A": 0.2, "higher_paths_tops_eV": [3.6]}, "structures": {"about": "Cartesian positions in Å, from r²SCAN+rVV10, of the guest and of 24 of the sheet's atoms about its way.", "cell": [[14.728, 0.0, 0.0], [-7.364, 12.755, 0.0], [0.0, 0.0, 14.0]], "empty": ["C -0.31 -0.54 -0.22", "C 0.31 0.54 0.22", "C -1.68 2.41 0.21", "C -0.36 1.84 0.38", "C -1.77 3.87 0.25", "C 1.77 -3.87 -0.25", "C 0.36 -1.84 -0.38", "C 1.68 -2.41 -0.21", "C 1.77 0.61 0.38", "C 2.93 -0.25 0.21", "C 0.72 2.67 0.61", "C 1.95 1.96 0.61", "C 0.66 4.04 0.56", "C 2.92 -1.69 0.00", "C 4.24 0.40 0.25", "C 3.17 2.60 0.56", "C -4.24 -0.40 -0.25", "C -3.17 -2.60 -0.55", "C -2.93 0.25 -0.21", "C -1.77 -0.61 -0.38", "C -2.92 1.69 0.00", "C -0.66 -4.04 -0.55", "C -1.95 -1.96 -0.61", "C -0.72 -2.67 -0.61"], "landing_from_above": ["W 0.96 -0.55 1.92", "C -0.96 -0.18 1.58", "C -0.33 0.98 1.78", "C -1.79 2.54 0.50", "C -0.51 2.07 0.90", "C -1.81 3.90 0.10", "C 1.86 -3.94 0.04", "C 0.58 -1.96 0.61", "C 1.84 -2.54 0.31", "C 1.96 0.47 0.59", "C 3.11 -0.33 0.30", "C 0.68 2.61 0.37", "C 1.90 1.85 0.30", "C 0.65 3.95 -0.06", "C 3.07 -1.78 0.27", "C 4.33 0.36 0.05", "C 3.10 2.50 -0.06", "C -4.29 -0.38 0.07", "C -3.08 -2.54 -0.12", "C -3.09 0.30 0.44", "C -2.00 -0.57 0.75", "C -3.03 1.75 0.45", "C -0.61 -3.94 -0.11", "C -1.90 -1.90 0.27", "C -0.64 -2.58 0.24"], "top_of_the_path": ["W 0.23 0.08 0.89", "C -1.38 -0.14 2.07", "C -0.83 1.14 2.17", "C -1.84 2.54 0.42", "C -0.63 2.02 0.96", "C -1.83 3.92 0.13", "C 1.85 -3.90 -0.05", "C 0.56 -1.86 0.31", "C 1.83 -2.49 0.14", "C 2.11 0.41 0.58", "C 3.21 -0.35 0.24", "C 0.68 2.58 0.58", "C 1.96 1.82 0.46", "C 0.66 3.91 0.14", "C 3.10 -1.78 0.12", "C 4.40 0.35 -0.01", "C 3.14 2.50 0.07", "C -4.27 -0.38 0.00", "C -3.07 -2.54 -0.08", "C -3.06 0.31 0.31", "C -1.95 -0.53 0.72", "C -3.03 1.75 0.28", "C -0.61 -3.96 -0.11", "C -1.89 -1.90 0.27", "C -0.64 -2.58 0.16"]}, "run_times": ["relaxation with r²SCAN+rVV10 in our DFT code (2 atoms): 4 s on 8 vCPUs (AMD EPYC).", "starting structures, relaxed by the learned potential PET-MAD-S 1.6 (72 atoms): 119 s on 4 vCPUs (AMD EPYC).", "r²SCAN+rVV10 relaxations in our DFT code, with searches for lower electronic states, 23 runs (72 to 73 atoms): 77 to 819 s each on 16 vCPUs (AMD EPYC, Intel Xeon).", "a search for resting places and paths, by the learned potential PET-MAD-S 1.6 (73 atoms): 1,872 s on 8 vCPUs (AMD EPYC).", "r²SCAN+rVV10 climbing elastic band in our DFT code, with a search for lower electronic states at its top, 10 runs (73 atoms): 437 to 1,714 s each on 16 vCPUs (AMD EPYC, Intel Xeon).", "single points in our DFT code, with searches for lower electronic states, by r²SCAN+rVV10, rev-vdW-DF2, RPBE, 4 runs (1 to 73 atoms): 28 to 460 s each on 16 vCPUs (AMD EPYC, Intel Xeon).", "HSE06+rVV10 single point in our DFT code, started from r²SCAN+rVV10's, with searches for lower electronic states, 4 runs (1 to 73 atoms): 19 to 32 s each on one H200.", "single points in our DFT code, with searches for lower electronic states, by r²SCAN+rVV10 (72 atoms): 163 s on 16 vCPUs (AMD EPYC).", "r²SCAN+rVV10 relaxation of the solid metal in our DFT code (1 atoms): 7 s on 8 vCPUs (AMD EPYC)."]}